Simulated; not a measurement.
{"formula": "PbSbF7", "space_group": "P-1", "property": "Seebeck coefficient against doping and temperature", "of": {"carriers": "electrons"}, "method": {"name": "Boltzmann equation at a constant relaxation time, on HSE06's bands with spin–orbit coupling, as our own script fitted them to its levels and r²SCAN's", "program": "The DFT code and BoltzTraP2 26.3.1", "known_error": "In our only tests with gaps over 1 eV in r²SCAN, on three oxides and TiCoSb, whose gaps reach 2.2 eV, it fell short of all 14 measured coefficients, typically by a third."}, "notes": ["BoltzTraP2 interpolated the bands from 323 k-points that symmetry leaves distinct, and misses further points near the edges by about 1 meV.", "Each mass is that of one parabolic band with as many electrons and the same conductivity or Seebeck coefficient.", "The values without an axis are for grains of all orientations side by side. In so low a symmetry the axes are the conductivity's principal ones, which are found anew at each doping and temperature.", "While one sign of carrier conducts, the coefficient depends on how the relaxation time changes with energy, and not on its length. The second set of values has scattering in proportion to the density of states, which in doped crystals missed measurements by more, nearly always falling short, and sometimes had the wrong sign.", "The highest power factor is sought among the dopings of 10¹⁷ to 10²¹ per cm³ that give the coefficient the carriers' own sign, and leave the Fermi level within 0.5 eV of the gap.", "Doping only moves the Fermi level in the static crystal's bands, which is crude at 10²¹ per cm³. Phonon drag and polarons are left out, and whether the crystal can be so doped or so heated isn't calculated.", "The remaining notes are on the crystal's structure and ground state.", "Without spin–orbit coupling, the gap in r²SCAN+rVV10 of a halide of Tl or Pb is typically about 10% too narrow."], "structure": {"cell": {"a": 4.682, "b": 7.351, "c": 7.562, "alpha": 106.57, "beta": 102.34, "gamma": 90.37}, "sites": [["Pb", "2i", 0.1668, 0.3529, 0.295], ["Sb", "2i", 0.352, 0.1832, 0.7824], ["F", "2i", 0.049, 0.0551, 0.8398], ["F", "2i", 0.1124, 0.1857, 0.5456], ["F", "2i", 0.2093, 0.4188, 0.8987], ["F", "2i", 0.2809, 0.5641, 0.5916], ["F", "2i", 0.3458, 0.6858, 0.2743], ["F", "2i", 0.4126, 0.8016, 0.976], ["F", "2i", 0.4838, 0.9458, 0.6688]], "relaxed_in": "r²SCAN+rVV10", "starting_structure": "a calculated one from the Materials Project"}, "values": {"net_doping_per_cm3": [1e+18, 1e+19, 1e+20, 1e+21], "seebeck_coefficient_microvolt_per_K": {"300 K": [-520, -324, -149, -36], "600 K": [-617, -420, -229, -68], "900 K": [-666, -468, -272, -92]}, "seebeck_coefficient_with_scattering_by_density_of_states_microvolt_per_K": {"300 K": [-459, -265, -97, -28], "600 K": [-559, -362, -178, -50], "900 K": [-617, -419, -228, -66]}, "seebeck_coefficient_by_axis_microvolt_per_K": {"best conducting": {"300 K": [-524, -329, -154, -38], "600 K": [-624, -426, -235, -70], "900 K": [-672, -474, -278, -95]}, "second": {"300 K": [-523, -327, -152, -35], "600 K": [-620, -422, -231, -65], "900 K": [-666, -468, -273, -89]}, "third": {"300 K": [-496, -299, -116, -19], "600 K": [-571, -373, -180, -46], "900 K": [-620, -422, -228, -81]}}, "conductivity_over_relaxation_time_1e18_per_ohm_m_s": {"300 K": [0.026, 0.26, 2.5, 21], "600 K": [0.024, 0.24, 2.3, 20], "900 K": [0.022, 0.22, 2.2, 19]}, "conductivity_over_relaxation_time_by_axis_1e18_per_ohm_m_s": {"best conducting": {"300 K": [0.043, 0.43, 4.2, 39], "600 K": [0.042, 0.42, 4.1, 38], "900 K": [0.04, 0.4, 4.0, 36]}, "second": {"300 K": [0.024, 0.24, 2.3, 20], "600 K": [0.023, 0.23, 2.2, 19], "900 K": [0.021, 0.21, 2.1, 18]}, "third": {"300 K": [0.011, 0.11, 0.94, 3.1], "600 K": [0.0078, 0.077, 0.68, 3.1], "900 K": [0.0058, 0.058, 0.53, 3.0]}}, "fermi_level_above_the_conduction_band_bottom_eV": {"300 K": [-0.09, -0.03, 0.05, 0.25], "600 K": [-0.24, -0.12, 0.01, 0.25], "900 K": [-0.41, -0.23, -0.04, 0.23]}, "conductivity_mass_in_electron_masses": {"300 K": [1.1, 1.1, 1.1, 1.3], "600 K": [1.2, 1.2, 1.2, 1.4], "900 K": [1.3, 1.3, 1.3, 1.5]}, "seebeck_mass_in_electron_masses": {"300 K": [1.2, 1.2, 1.3, 1.2], "600 K": [1.3, 1.3, 1.3, 1.2], "900 K": [1.3, 1.3, 1.3, 1.1]}, "highest_power_factor_over_relaxation_time_1e10_W_per_m_K2_s": {"300 K": 5.7, "600 K": 15, "900 K": 22}, "doping_at_that_power_factor_per_cm3": {"300 K": 2e+20, "600 K": 3e+20, "900 K": 4e+20}, "seebeck_coefficient_at_that_power_factor_microvolt_per_K": {"300 K": -113, "600 K": -148, "900 K": -164}, "gap_of_these_bands_eV": 5.44}, "ground_state": {"method": "r²SCAN+rVV10", "program": "dft", "energy_above_hull_meV_per_atom": 0, "magnetic_order": "none"}, "notes_on_the_results": {"notes": ["The bands are r²SCAN's, corrected by a fit to HSE06's own levels at 40 k-points. Near the edges the fit misses a point that is left out of it by about 1 meV, on average.", "The bands have a gap of 5.44 eV, against a gap of 4.55 eV in r²SCAN with spin–orbit coupling.", "Within 0.3 eV of their bottom, the conduction bands have minima at the zone-boundary point k = (0, 0.5, −0.5) (one valley). Here k is in the reciprocal axes of the conventional cell. Valleys with a barrier of under 15 meV between them count as one."]}, "run_times": {"this_property": ["r²SCAN single point, 2 runs (18 atoms): 12 s (45 k-points) and 45 s (160 k-points) on 4 vCPUs (Intel Xeon).", "r²SCAN single point with band energies, 3 runs (18 atoms, 45 k-points): from 14 s (bands at 15 k-points) to 33 s (bands at 153 k-points) on 4 vCPUs (Intel Xeon), summing to 72 s.", "r²SCAN+SOC single point with band energies, 6 runs (18 atoms, 45 k-points): from 16 s (bands at 10 k-points) to 49 s (bands at 100 k-points) on 16 vCPUs (AMD EPYC), summing to 3.5 min.", "Gaussian-process model of a hybrid's correction to the bands, 3 runs: 1 s each on 4 vCPUs (Intel Xeon), summing to 3 s.", "HSE06+SOC single point with band energies, 2 runs (18 atoms, 16 k-points, light settings): 1.8 min (bands at 12 k-points) and 2.2 min (bands at 18 k-points) on 16 vCPUs (AMD EPYC).", "BoltzTraP2, band interpolation and Boltzmann transport (18 atoms, 4 bands, 323 irreducible k-points): 6 s on 4 vCPUs (Intel Xeon).", "BoltzTraP2, band interpolation and search for valleys (18 atoms, 4 bands, 323 irreducible k-points): 4 s on 4 vCPUs (Intel Xeon).", "Together these used 2.1 vCPU-hours."]}}